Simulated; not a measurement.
{"formula": "K2Ge(IO3)6", "space_group": "R-3", "property": "Bader charges", "method": {"name": "r²SCAN, with Bader's analysis of the density", "program": "our DFT code", "known_error": "In our tests on over 100 crystals, our DFT code's and VASP's mean charges of an element differed by 0.01 e in the median, and by about 0.3 e at most, in perchlorates, where our DFT code's match a calculation with all the electrons."}, "notes": ["Sites are numbered by element in the order of the structure's list, and are given only where an element's atoms differ by 0.05 e or more.", "A Bader charge is not an oxidation state: in a salt it's usually smaller, and in an alloy it also counts how the atoms share the space.", "Our own script averages the atoms' charges, and gives any maximum of the density on a bond between two like atoms of a non-metal or metalloid to those atoms.", "The values leave out spin–orbit coupling.", "The remaining notes are on the crystal's structure and ground state.", "The gap in r²SCAN is typically 20 to 30% too narrow, by our tests."], "values": {"mean_charges_e": {"K": 0.9, "Ge": 2.59, "I": 2.71, "O": -1.15}, "charges_of_unlike_sites_e": {"O1": -1.13, "O2": -1.11, "O3": -1.19}, "mean_basin_volumes_Å3": {"K": 19.6, "Ge": 6.1, "I": 16.0, "O": 14.9}}, "structure": {"cell": {"a": 11.167, "c": 11.394}, "sites": [["K", "6c", 0, 0, 0.3244], ["Ge", "3a", 0, 0, 0], ["I", "18f", 0.0208, 0.4104, 0.7742], ["O", "18f", 0.0532, 0.5716, 0.3611], ["O", "18f", 0.0641, 0.5362, 0.1205], ["O", "18f", 0.0794, 0.1556, 0.1013]], "relaxed_in": "r²SCAN", "starting_structure": "a measured one from the Crystallography Open Database"}, "ground_state": {"method": "r²SCAN", "program": "our DFT code", "energy_above_hull_meV_per_atom": 0, "magnetic_order": "none"}, "run_times": {"this_property": ["Our DFT code, r²SCAN single point with Bader charges (27 atoms, 5×5×5 k-mesh): 15 s on 16 vCPUs (AMD EPYC)."]}}